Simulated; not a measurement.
{"formula": "Mg2RhIr5B2", "space_group": "P4/mbm", "property": "plasma frequency and Fermi velocity", "method": {"name": "r²SCAN", "program": "The DFT code and BoltzTraP2 26.3.1", "known_error": "In our tests on 28 metals, its plasma frequencies missed the measured ones by 13% in the median and were mostly too high, most of all in the magnets Fe and FeSn, at 1.7 and 2.6 times the measured."}, "notes": ["BoltzTraP2 interpolated the bands from 2210 irreducible k-points. The sums over the Fermi surface are at 300 K, without spin–orbit coupling. The plasma frequency is Drude's, unscreened. All electrons are taken to have one mean free path λ, which isn't calculated. Correlations that make electrons heavier are left out.", "These are the figures of the magnetic order that is given, and can change much with that order.", "The remaining notes are on the crystal's structure and ground state.", "The magnetic orders were compared without spin–orbit coupling, which is strong on Rh, and can change which is lowest.", "r²SCAN can give a metal moments that are too large, or that the real one lacks, and can choose the wrong order."], "caution": "The crystal's structure or ground state is in some doubt; see the notes after the results.", "structure": {"cell": {"a": 9.536, "c": 2.904}, "sites": [["Mg", "4g", 0.1776, 0.6776, 0], ["Rh", "2a", 0, 0, 0], ["Ir", "2c", 0, 0.5, 0.5], ["Ir", "8j", 0.072, 0.2212, 0.5], ["B", "4g", 0.3766, 0.8766, 0]], "relaxed_in": "r²SCAN", "starting_structure": "a calculated one from the Alexandria database"}, "values": {"plasma_frequency_eV": 3.93, "rms_fermi_velocity_1e5_m_per_s": 3.84, "resistivity_times_mean_free_path_1e-16_ohm_m2": 14.7, "lowest_plasma_frequency_eV": 2.66, "highest_plasma_frequency_eV": 5.69, "resistivity_times_mean_free_path_along_best_axis_1e-16_ohm_m2": 7.5, "resistivity_times_mean_free_path_along_worst_axis_1e-16_ohm_m2": 28.0}, "ground_state": {"method": "r²SCAN", "program": "dft", "energy_above_hull_meV_per_atom": 51, "magnetic_order": "antiferromagnetic", "kind_of_order_is_decided_in_this_method": false}, "notes_on_the_results": {"notes": ["The plasma frequency is 2.66 eV in the ab plane and 5.69 along c, with a root mean square of 3.93. On their own k-mesh, these sums have 0.53 states per eV and atom at the Fermi level.", "The resistivity times λ is 28.0 × 10⁻¹⁶ Ω m² in the ab plane and 7.50 along c, with a harmonic mean of 14.7.", "The remaining notes are on the crystal's structure and ground state.", "The magnetic order is undecided, since the lowest states are too close to rank with confidence."]}, "run_times": {"this_property": ["r²SCAN single point with band energies, 16 runs (20 atoms, 324 k-points, spin-polarised): from 50 s (bands at 50 k-points) to 3.5 min (bands at 320 k-points) on 16 vCPUs (Intel Xeon), summing to 32 min.", "BoltzTraP2, band interpolation and Boltzmann transport, 5 runs (20 atoms, 28 bands): from 5 s (50 irreducible k-points) to 41 s (2,210 irreducible k-points) on 4 vCPUs, summing to 70 s.", "Together these used 8.6 vCPU-hours."]}}